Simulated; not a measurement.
{"formula": "TlPtIO6", "space_group": "P312", "property": "orbital make-up of the electronic states", "method": {"name": "r²SCAN, with Löwdin's projections of the states", "program": "our DFT code", "known_error": "In our tests on 61 crystals, our DFT code and VASP agreed within 0.05 eV on a centre and 1 point on a share nine times in ten, but another choice of orbitals often changes a share by 10 to 60% of itself, and typically moves a centre by 0.1 eV, or by 0.3 for an early metal's d and 0.7 for a metal's p."}, "notes": ["Our DFT code projects the states on free atoms' orbitals, made orthogonal by Löwdin's method, and our own script averages over energy, so counts and shares are approximate.", "A shell's centre is the mean energy of the middle 80% of its filled states, over all its element's atoms, and its marks are the means around their 10% and 90% points. Its count includes its share of the bonds, so a formally empty shell has one too.", "What a shell has below the lowest energy that is counted, as in the 2s bands of N, O and F, is left out, so its count can be short.", "Energies are from the valence-band top, and states are counted down to −12 eV, or −17 for Tl 6s. A shell may have gaps between its marks, so its centre is a mean and needn't be a level. Weight in a distant band can pull a mark far out, and the centre too.", "The shares of the highest filled and the lowest empty state are means over any states that are degenerate with them. Those within 0.3 eV can differ, since a flatter band nearby can outweigh that state.", "The rest of the states lies in shells that aren't named, such as most elements' outer s, or in no orbital, as between the atoms. Most metals' empty p shells aren't projected on, so their neighbours' counts and shares take in part of that weight.", "These states are calculated without spin–orbit coupling, which would split I 5p, Pt 5d and Tl 6p.", "The remaining notes are on the crystal's structure and ground state.", "In our tests on compounds of Rh, Ir, Pd, Pt or Au with oxygen or a halogen, the gap in r²SCAN was typically 30 to 50% narrower than HSE06's, which may itself be too wide.", "With spin–orbit coupling a gap in r²SCAN is usually too narrow, so it needn't be nearer the real one than the gap without."], "structure": {"cell": {"a": 5.192, "c": 6.287}, "sites": [["Tl", "1a", 0, 0, 0], ["Pt", "1d", "1/3", "2/3", 0.5], ["I", "1f", "2/3", "1/3", 0.5], ["O", "6l", 0.375, 0.0139, 0.6701]], "relaxed_in": "r²SCAN", "starting_structure": "a calculated one from the Alexandria database"}, "values": {"filled_shells": {"Tl 6s": {"electrons_per_atom": 1.9, "centre_eV": -2.35, "lower_mark_eV": -5.1, "upper_mark_eV": -0.4}, "Tl 6p": {"electrons_per_atom": 0.4, "centre_eV": -3.48, "lower_mark_eV": -6.8, "upper_mark_eV": -1.0}, "Pt 5d": {"electrons_per_atom": 7.6, "centre_eV": -3.57, "lower_mark_eV": -6.9, "upper_mark_eV": -0.3}, "I 5p": {"electrons_per_atom": 1.6, "centre_eV": -6.81, "lower_mark_eV": -7.7, "upper_mark_eV": -3.2}, "O 2p": {"electrons_per_atom": 4.8, "centre_eV": -3.37, "lower_mark_eV": -6.8, "upper_mark_eV": -0.9}}, "shares_within_0.3_eV_of_the_valence_band_top_percent": {"O 2p": 56, "Pt 5d": 33, "Tl 6s": 7, "I 5p": 1, "the rest": 2}, "shares_within_0.3_eV_of_the_conduction_band_bottom_percent": {"O 2p": 39, "Pt 5d": 32, "Tl 6p": 8, "I 5p": 4, "the rest": 17}, "shares_of_the_highest_filled_state_percent": {"O 2p": 55, "Pt 5d": 32, "Tl 6s": 10, "I 5p": 1, "the rest": 2}, "shares_of_the_lowest_empty_state_percent": {"O 2p": 36, "Pt 5d": 31, "Tl 6p": 11, "I 5p": 3, "the rest": 18}}, "ground_state": {"method": "r²SCAN", "program": "our DFT code", "energy_above_hull_meV_per_atom": 90, "magnetic_order": "none"}, "run_times": {"this_property": ["Our DFT code, r²SCAN single point with density of states (9 atoms, 144 k-points, 1,521-point k-mesh for the density of states): 7 s on 16 vCPUs (AMD EPYC)."]}}